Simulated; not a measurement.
{"formula": "CrF5", "space_group": "Pnma", "property": "electric field gradients and quadrupole couplings", "method": {"name": "r²SCAN+U+rVV10 (U = 1 eV on Cr)", "program": "dft", "known_error": "In our tests on 74 crystals, none a known magnet or with a U, 83 quadrupole couplings lay typically 10% from the measured ones, but small ones can be far off, and in four salts with nearly degenerate d orbitals Fe's Mössbauer splittings were mostly 1.6 to 3 times too large."}, "notes": ["The gradients are for atoms at rest. Vzz is the tensor's principal value of largest size. A coupling is the size of eQVzz/h, for the isotope's tabulated quadrupole moment Q (Stone, IAEA, INDC(NDS)-0833, 2021). A site's number counts its element's sites in the structure's order.", "The gradients are those of the magnetic state, whose order, uneven filling of the orbitals or slight distortion can give a site a gradient or an asymmetry that the structure's symmetry forbids. Where it makes a site's atoms differ, the largest is given. An NQR line leaves out the hyperfine field of that order, which would split it.", "The remaining notes are on the crystal's structure and ground state.", "In our tests on five chlorides and bromides, the gap in r²SCAN with a U was up to 1.5 eV too narrow. We have tested no fluoride, whose gap may be several eV too narrow.", "r²SCAN+U+rVV10 can choose the wrong magnetic order, or give one to a crystal that really has none."], "caution": "Some of these results are doubtful; see the notes after them.", "values": {"sites": {"Cr": {"Vzz_1e21_V_per_m2": 5.02, "asymmetry": 0.37, "Vzz_axis": "along b (towards a neighbouring F)", "isotope": "53Cr", "quadrupole_coupling_size_MHz": 18.2, "highest_NQR_line_MHz": 9.31}, "F1": {"Vzz_1e21_V_per_m2": 15.2, "asymmetry": 0.28}, "F2": {"Vzz_1e21_V_per_m2": -12.1, "asymmetry": 0.89}, "F3": {"Vzz_1e21_V_per_m2": -12.0, "asymmetry": 0.92}, "F4": {"Vzz_1e21_V_per_m2": 9.34, "asymmetry": 0.25}}}, "structure": {"cell": {"a": 5.31, "b": 7.984, "c": 7.598}, "sites": [["Cr", "4c", 0.2636, 0.25, 0.077], ["F", "4c", 0.0854, 0.25, 0.3012], ["F", "4c", 0.4272, 0.25, 0.8843], ["F", "4c", 0.4816, 0.25, 0.53], ["F", "8d", 0.2242, 0.5401, 0.614]], "relaxed_in": "r²SCAN+U+rVV10 (U = 1 eV on Cr)", "starting_structure": "a guess, made by putting other elements into another crystal's structure, and relaxing or resizing it with learned potentials"}, "ground_state": {"method": "r²SCAN+U+rVV10", "program": "dft", "energy_above_hull_meV_per_atom": 15, "magnetic_order": "antiferromagnetic", "kind_of_order_is_decided_in_this_method": false}, "notes_on_the_results": {"notes": ["By Löwdin's projections, Cr's d orbitals hold 3.93 electrons, and dxy + dx²−y² − (dxz + dyz)/2 − dz² is +0.45, with z along the axis of Vzz. These counts move charge from anions to cations, so they compare only between sites with like neighbours, and to about 0.03 electron. A positive imbalance makes Vzz more positive, but uneven p orbitals, which aren't counted, often outweigh it.", "Where the asymmetry is near 1, Vzz's sign and axis say little.", "The remaining notes are on the crystal's structure and ground state.", "The crystal lies 15 meV per atom above another structure of this formula, one from the Materials Project in space group Pbcm.", "The magnetic order is undecided, since the lowest states are too close to rank with confidence.", "The gap depends on the order: in r²SCAN+U+rVV10 and on the same k-points, another state, with a net moment of 0.5 μB per formula unit, has a gap that is 0.07 eV narrower.", "The electrons with a U may settle in several states, and this is the lowest that a search found in this cell."]}, "run_times": {"this_property": ["r²SCAN+U+rVV10 single point with electric field gradients (24 atoms, 128 k-points, spin-polarised): 70 s on 16 vCPUs (Intel Xeon).", "r²SCAN+U+rVV10 single point (24 atoms, 128 k-points, spin-polarised): 76 s on 16 vCPUs (AMD EPYC).", "Together these used 39 vCPU-minutes."]}}